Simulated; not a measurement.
{"formula": "Nd2MgNi2", "space_group": "P4/mbm", "property": "optical response and colour of a metal", "method": {"name": "r²SCAN", "program": "our DFT code", "known_error": "In our tests on 21 metals, its reflectance near 633 nm missed the measured one by 4 percentage points in the median, but by 19 to 28 in copper, TiN and AuAl₂, and in an earlier test by 38 in VN."}, "notes": ["The spectrum is that of independent particles, without local fields or spin–orbit coupling. The free electrons' damping isn't calculated, but taken as 0.1 eV. The transitions between bands are smeared by 0.1 eV, and their lifetimes, which would smooth peaks and dips, are left out.", "A reflectance is a flat surface's at normal incidence, and the colour is that of its mirror reflection in daylight. They and ε are means over polarisations. The film is free-standing and has that mean ε, and the sunlight is AM1.5G. The sphere is far smaller than the wavelength, and a value for a range is a mean over photon energy.", "The 4f electrons of Nd are held in the core, so every transition from or to them is missing.", "The lowest plasmon is taken as the first energy at which ε₁ rises through zero with an ε₂ under 2, or under 5 if that zero is sharp. The strongest peak of energy loss can lie far higher. Over 8 eV ε₁ often grazes zero, so the plasmon can be many eV wide, and another zero could have counted. Its energy hasn't been tested against measurement.", "The remaining notes are on the crystal's structure and ground state.", "A real form can lie above another if it is made at high pressure or temperature. DFT can also misrank two forms, as r²SCAN puts rutile above anatase, and hcp Co above bcc.", "Nd is calculated as trivalent, with its 4f electrons held in the core, so their moment and levels are left out. Its PAW file is pslibrary's, regenerated with an added f projector that was set by agreement with VASP."], "structure": {"cell": {"a": 7.506, "c": 3.849}, "sites": [["Nd", "4g", 0.1757, 0.6757, 0], ["Mg", "2b", 0, 0, 0.5], ["Ni", "4h", 0.3838, 0.8838, 0.5]], "relaxed_in": "r²SCAN", "starting_structure": "a calculated one from the Materials Project"}, "values": {"unscreened_plasma_energy_of_free_electrons_eV": 3.29, "least_unscreened_plasma_energy_over_polarisations_eV": 3.13, "polarisation_of_plasmon_and_onset": "along c", "lowest_plasmon_eV": 12.75, "interband_onset_eV": null, "reflectance_percent": {"450 nm": 62, "550 nm": 61, "633 nm": 61, "650 nm": 60}, "permittivity_at_633_nm": {"ε1": -5.6, "ε2": 22}, "interband_ε2": {"0.5 eV": 83, "0.75 eV": 59, "1 eV": 43, "1.25 eV": 34, "1.5 eV": 29, "2 eV": 21, "3 eV": 11, "5 eV": 4.6}, "plasmonic_quality_−ε1/ε2_at_633_nm": 0.26, "colour_CIELAB": {"L*": 82, "a*": 0, "b*": 0, "C*": 0}, "sunlight_absorbed_by_an_opaque_piece_percent": 36, "daylight_through_a_10_nm_film_percent": 21, "width_of_hyperbolic_range_eV": 0.0, "absorption_of_a_small_sphere_in_water_um2_per_um3": {"400 to 700 nm": 16, "700 to 1350 nm": 4.5}, "mean_interband_ε2_from_800_to_2500_nm": 47}, "ground_state": {"method": "r²SCAN", "program": "our DFT code", "energy_above_hull_meV_per_atom": 13, "magnetic_order_without_4f_moments": "none"}, "notes_on_the_results": {"notes": ["The free electrons' plasma energy is 3.29 eV (3.1 across c and 3.6 along c). The plasmon is given for light polarised along c, where the crystal conducts best. That polarisation's ε₁ first rises through zero at 0.88 eV, but with an ε₂ of 37 that is too damped to count as a plasmon. The lowest zero that is sharp, or has little loss, is the plasmon at 12.75 eV.", "For light polarised along c, the ε₂ of the transitions between bands is already over 1 at 0.3 eV, the lowest energy that is looked at, so no onset is given. A clear window, in which it stays under 1 just above the plasmon, is looked for only where the plasmon lies under 5 eV.", "At 633 nm, depending on the polarisation, it reflects 63% across c and 56% along c, a contrast of 6 points by the unrounded values.", "The absorption of a small sphere of it in water has no strong, clear peak between 0.5 and 5 eV, but rises to 107 μm² per μm³ by 5 eV. The sphere's plasmon needs ε₁ near −3.5 and a small ε₂.", "From 0.88 eV to 1.35 eV, ε₁ is negative for one polarisation and positive for another. But to count as hyperbolic it has to be larger in size than ε₂ in both, and no such range is 0.05 eV wide. Within that stretch it comes nearest at 1.08 eV, where ε is −20 + 39i across c and 8.0 + 37i along c.", "The remaining notes are on the crystal's structure and ground state.", "The crystal lies 13 meV per atom above another structure of this formula, one built by analogy with a form of Nd₂Ni₂Hg, in space group Cmmm."]}, "run_times": {"this_property": ["Our DFT code, r²SCAN single point with independent-particle optics (10 atoms, 256 k-points, 102 empty bands): 21 min on 4 vCPUs (AMD EPYC)."]}}